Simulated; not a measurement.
{"material": "amorphous B₀.₉Be₀.₁O₁.₄₅ on GaN", "family": "amorphous insulators on GaN and silicon carbide", "design": {"channel": "GaN", "host": "B", "guest": "Be", "share": 0.1, "nitrogen": 0}, "what": "band alignment of amorphous B₀.₉Be₀.₁O₁.₄₅ on GaN(0001)", "method": "The line-up is the mean of 10 stacks in r²SCAN, and the insulator's edges are the median of 6 vibrating cells in dielectric-dependent PBE0. All were quenched with the learned potential PET-MAD. The channel's edges are HSE06's, with spin–orbit coupling. The code is our DFT code, but for the channel's lattice and spin–orbit shift and the permittivity, which are VASP's. The interfaces are abrupt, with no interlayer. A stack has a gap if r²SCAN gives it over 0.3 eV at its one k-point. The others are averaged in, and the barriers are unsound if they are the majority. The optical permittivity is from r²SCAN in VASP.", "check_against_measurements": {"summary": "Barriers for holes were compared with 18 photoemission values from three groups, mostly of simple oxides on GaN. A change of insulator within one group's values was 0.63 eV off, against 1.03 eV for predicting no change, but among the metal oxides alone it was hardly better than predicting no change. Barriers for electrons failed the same check (1.6 eV off, no better than no change), and oxynitrides, the interface's own dipole and the other properties are unchecked.", "properties": {"barrier for holes": {"bar": "missed, with an error in a change of 0.63 eV, where 0.5 was allowed and predicting no change gives 1.03", "least_change_taken_as_resolved": "0.65 eV"}}, "failed": {"barrier for electrons": "an error in a change of 1.63 eV, against a bar of 0.50 and 1.60 for predicting no change"}}, "known_limit": "Against 12 measured cases on GaN and SiC, ten of this method's conduction edges were within about 0.8 eV, as often high as low. MgO's was about 3 eV too low, and that of an oxide of Al and Ti 1.5 eV too high. So a change in the barrier for electrons between insulators was no better than predicting none.", "caveats": ["By our own rule, a cell is partly crystallised if its cations' strongest Bragg peak is over half a perfect crystal's. Glassy ones have 0.15 to 0.4 of it, and some lie between.", "The hybrid's gaps of these glasses can miss those of real films by about 2 eV either way. Silica's is 9.9 eV against a measured 8.9 (Afanas'ev and Stesmans, 2000), and MgO's barriers on GaN are 2.3 eV for holes and 0.1 for electrons, against a measured 1.2 and 2.8 (Supardan and colleagues, 2019)."], "percent_of_stacks_with_a_gap": 90.0, "channel_gap_ev": 3.154, "values": {"electron_barrier_ev": 4.656, "hole_barrier_ev": 2.207, "insulator_gap_ev": 10.017, "density_g_cm3": 1.626, "optical_permittivity": 2.007}, "standard_errors_of_sampling": {"electron_barrier_ev": 0.21, "hole_barrier_ev": 0.242, "insulator_gap_ev": 0.169, "density_g_cm3": 0.029, "optical_permittivity": 0.03}, "partly_crystallised_but_counted_with_the_rest": {"stacks": "0 of 10", "cells_of_the_glass": "0 of 6"}, "definitions": "The barrier for holes is the channel's valence edge less the insulator's, and that for electrons is the insulator's conduction edge less the channel's. By our own rule, the glass's valence edge passes over one filled level for every 20 anions, which in oxides usually puts it 0.2 to 0.7 eV under the highest, and with nitrogen can put it further. Its conduction edge passes over up to as many empty levels that are spread over fewer than ten atoms.", "run_times": ["r²SCAN and HSE06 on the channel's crystal in our DFT code (4 atoms): 11 s on 16 vCPUs (Intel Xeon).", "melt, quench and vibrations of the glass with PET-MAD, 6 runs (130 atoms): 5,224 to 5,422 s each on 4 vCPUs (AMD EPYC).", "r²SCAN relaxation of the glass in our DFT code, 6 runs (130 atoms): 311 to 1,021 s each on 16 vCPUs (AMD EPYC, Intel Xeon).", "levels of the glass in our DFT code, once with HSE06 and twice with dielectric-dependent PBE0, 6 runs (130 atoms): 217 to 581 s each on 16 vCPUs (AMD EPYC, Intel Xeon).", "melt and quench of the insulator on the channel with PET-MAD, 10 runs (319 atoms): 1,572 to 3,678 s each on 16 vCPUs (AMD EPYC).", "r²SCAN relaxation of the stack in our DFT code, 10 runs (409 atoms): 523 to 881 s each on 16 vCPUs (AMD EPYC, Intel Xeon)."]}